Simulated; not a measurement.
{"step": "SiCl4* → SiCl3* + Cl*", "face": "CoSi₂(111)", "about": "Part of a network of reactions for the thermal atomic layer deposition of CoSi2 on itself. The slab was cut from the crystal at rev-vdW-DF2's lattice (a = 5.349 Å), and is 10.7 Å thick, with its lowest 50% of atoms held and Si outermost. In rev-vdW-DF2 it had the lowest surface energy of 18 endings of 9 low-index faces that aren't polar, each in its smallest cell, at chemical potentials midway between those of the film's equilibria with its two neighbouring solids. In rev-vdW-DF2's tests of this slab with Cl, CO and an adatom, a finer k-mesh than the energies' moved an energy of adsorption by up to 0.02 eV (1.6%), a wider cell (where the site was the same) by 0.01 eV (1.2%), and more held layers by 0.09 eV (7.5%), where the percentages are of those energies' mean size.", "method": "Plane-wave PAW DFT in our DFT code. rev-vdW-DF2 made the structures and vibrations, from starts that learned potentials proposed, and r²SCAN+rVV10, optB88-vdW and RPBE are single points on those structures. optB88-vdW is close kin to rev-vdW-DF2, so their agreement shows little, and RPBE has no dispersion, so it binds large fragments too weakly. A star marks what is adsorbed. Each fragment is alone in its cell on a clean face, where a film that grows is crowded and rough. Energies are electronic, with no zero-point energy unless they say so. The slab is Co36Si72, with its lowest 54 atoms held, in a cell of 1.12 nm² by 30 Å, with a dipole correction. Its k-mesh is 2×2 shifted for structures and 3×3 shifted for energies, which are extrapolated from a Gaussian smearing of 0.2 eV. Each energy had a search for lower electronic states. rev-vdW-DF2's also tested for a magnet, and the other methods have spin only where it found one. Wavenumbers are with the slab held still, so by the reduced mass the stretch of a bond to one of its atoms is too low, by up to about half where that atom is much the lighter. Reactants and products are each at their lowest found, and apart, from runs that aren't among those timed here. For a metal complex that any cycle doses, a whole silane, H2, O2, O3 and N2O, that is only among the forms in which it lands from the gas. Free molecules and solids were relaxed in rev-vdW-DF2 too, in cells and meshes of their own, and each method has one cutoff for them and the slab. Atoms count as bonded within 1.22 times the sum of their covalent radii plus 0.1 Å, and hollows of different stacking aren't told apart.", "search": "The learned potential PET-MAD began 18 scans and 40 guesses with the bonds half made, and refined the lowest, which it also tried at 24 other places. Another learned potential climbed from 32 copies of the lowest tops. DFT tried 4 of the lowest paths, and a lower one may exist. Moves between sites and conformers are taken to be faster than the step. One calculator jumped between all these structures, which is the likely cause of any warning on its trajectory's energy.", "known_errors": ["Against 15 barriers of small molecules on Ru, Rh, Ir and NiAl, derived from measurements (three are those of functionals that match molecular beams, one of them RPBE), the mean absolute error was 0.41 eV (46% of the mean size) in rev-vdW-DF2, 0.50 (55%) in r²SCAN+rVV10, 0.35 (39%) in optB88-vdW and 0.16 (18%) in RPBE. On average rev-vdW-DF2 put the 7 from the gas 0.56 eV (77%) too low, the 5 splittings on the surface 0.29 eV (31%) too low and the 3 recombinations 0.28 eV (22%) too high. In rev-vdW-DF2, 29 differences between them of over 0.2 eV (0.87 on average) were 58% off, and 86% had the right sign. So rev-vdW-DF2 missed our pass mark (0.2 eV and 25%, with differences under 50% off and 85% right in sign). RPBE met it. Trends between faces are barely tested. No measured case had a halogen, a precursor or a large ligand, or was on Mo or a silicide.", "A random 162 steps were searched again on PET-MAD alone, about three times as hard and from another seed. In rev-vdW-DF2 its top was over 0.1 eV lower (about 14% of a typical barrier) in 24, and that much higher in 11. Only 10 of the lower ones were converged saddles that lead to the products, and those were at most 0.5 eV lower.", "As a test of the program alone, VASP made r²SCAN+rVV10 single points on the same structures for 1099 steps of smaller fragments without spin. Its barriers differed from our DFT code's by a mean 0.004 eV (0.6% of their mean size), and by at most 0.03."], "outcome": "The top is a saddle that was converged on DFT's forces, with a negative curvature along its mode. DFT relaxations from its two sides gave the structures before and after it. Those could stop at 0.05 eV/Å, so either may be a shelf and no true minimum.", "top_above_the_reactants_eV": {"rev-vdW-DF2": 1.06, "r²SCAN+rVV10": 1.06, "optB88-vdW": 1.14, "RPBE": 1.4, "range": "0.34 eV, 29% of their mean size (0.08 eV without RPBE)"}, "top_above_the_free_molecule_eV": {"rev-vdW-DF2": 0.66, "r²SCAN+rVV10": 0.64, "optB88-vdW": 0.63, "RPBE": 1.62, "range": "0.99 eV, 112% of their mean size (0.03 eV without RPBE)", "signs": "agree"}, "reaction_energy_eV": {"rev-vdW-DF2": -0.87, "r²SCAN+rVV10": -1.03, "optB88-vdW": -0.73, "RPBE": -0.33, "range": "0.70 eV, 95% of their mean size (0.30 eV without RPBE)", "signs": "agree"}, "rates": {"about": "By transition-state theory, at kT/h over the highest in free energy of the top and the two sides, with no tunnelling, diffusion or count of equivalent paths. Where two fragments meet, a constant is per site, and is to be multiplied by both coverages. The adsorbate's atoms vibrate harmonically on a rigid slab, with imaginary modes and those under 50 cm⁻¹ raised to that, which understates the entropy of what is loosely bound.", "°C": [200, 300, 400], "forward": {"rev-vdW-DF2_zero_point_change_to_the_top_eV": -0.03, "rev-vdW-DF2_prefactor_over_the_top_at_300_°C_per_s": "1.7e+12", "log10_rate_constant_per_s": {"rev-vdW-DF2": [1.2, 3.2, 4.6], "r²SCAN+rVV10": [1.2, 3.1, 4.5], "optB88-vdW": [0.4, 2.5, 3.9], "RPBE": [-2.4, 0.2, 2.0], "range": [3.6, 3.0, 2.6], "range_without_RPBE": [0.8, 0.7, 0.7]}}, "backward": {"rev-vdW-DF2_zero_point_change_to_the_top_eV": -0.01, "rev-vdW-DF2_prefactor_over_the_top_at_300_°C_per_s": "6.3e+12", "log10_rate_constant_per_s": {"rev-vdW-DF2": [-7.7, -4.1, -1.6], "r²SCAN+rVV10": [-9.5, -5.6, -2.8], "optB88-vdW": [-7.1, -3.6, -1.2], "RPBE": [-5.6, -2.4, -0.1], "range": [3.9, 3.2, 2.7], "range_without_RPBE": [2.4, 2.0, 1.6]}}, "from_the_gas": {"about": "Of an ideal gas that is trapped at every collision, and then either leaves or takes this step, on 15 sites a nm².", "collisions_per_site_and_s_at_10_Pa": [6200.0, 5600.0, 5200.0], "log10_chance_per_collision": {"rev-vdW-DF2": [-10.8, -9.4, -8.4], "r²SCAN+rVV10": [-10.7, -9.3, -8.3], "optB88-vdW": [-10.5, -9.1, -8.1], "RPBE": [-21.1, -17.9, -15.6], "range": [10.6, 8.8, 7.5], "range_without_RPBE": [0.3, 0.3, 0.3]}}}, "in_rev-vdW-DF2": {"apart": {"SiCl4*": "no bond to the slab", "Cl*": "Cl to 1 Co and 1 Si", "SiCl3*": "Si to 1 Co"}, "along_the_path": {"before": {"eV_against_the_top_on_the_structures_mesh": -1.06, "parting_Si2–Cl5_Å": 2.04, "bonded": "no bond to the slab"}, "top": {"eV_against_the_top_on_the_structures_mesh": 0.0, "parting_Si2–Cl5_Å": 2.25, "bonded": "Cl to 1 Co"}, "after": {"eV_against_the_top_on_the_structures_mesh": -1.48, "parting_Si2–Cl5_Å": 3.43, "bonded": "Si to 1 Si; Cl to 1 Co and 1 Si"}}, "at_the_top": {"bonds_to_the_slab_Å": {"Cl5–Co(s)": [2.4]}, "own_bonds_Å": {"Cl1–Si2": 2.06, "Si2–Cl3": 2.05, "Si2–Cl4": 2.06, "Si2–Cl5": 2.25}, "bader_charge_e": -0.22, "bader_charges_e": {"Cl1": -0.7, "Si2": 2.54, "Cl3": -0.72, "Cl4": -0.71, "Cl5": -0.62}, "work_function_eV": {"clean": 5.15, "with_it": 5.18}, "d_band_centre_of_the_bonded_atoms_when_clean_eV": -1.26, "largest_move_of_a_slab_atom_Å": 0.23, "wavenumbers_cm-1": "129i 21 30 38 60 85 114 139 154 192 223 266 443 520 558", "structure_Å": "Cl1 0.00 0.00 4.83; Si2 -0.68 0.72 3.02; Cl3 -2.72 0.65 3.10; Cl4 0.00 2.67 3.07; Cl5 -0.01 -1.13 1.93; Co(s) -0.30 -1.24 -0.45"}}, "notes": ["SiCl4* is taken as it lands from the gas, with no full bond from its Si to the slab. A form with one may be much lower, and may be the one in which it lands on another face.", "In RPBE the reactant lies above the free molecule at this structure, so that method's rates here mean little."], "run_times": ["a search for a fragment's poses with the learned potential PET-MAD (113 atoms): 626 s on 16 vCPUs (AMD EPYC).", "a search for a step's saddles with the learned potential PET-MAD (113 atoms): 2,436 s on 16 vCPUs (AMD EPYC).", "rev-vdW-DF2 search for a saddle and its ends in our DFT code, with the learned potential PET-MAD choosing the steps, 2 runs (113 atoms): 864 to 1,842 s each on 16 vCPUs (AMD EPYC).", "rev-vdW-DF2 relaxation of a slab in our DFT code (108 atoms): 32 s on 16 vCPUs (AMD EPYC).", "rev-vdW-DF2 single point on a slab in our DFT code, with a search for lower electronic states, 3 runs (108 to 113 atoms): 27 to 495 s each on 16 vCPUs (AMD EPYC).", "r²SCAN+rVV10 single point on a slab in our DFT code, with a search for lower electronic states, 2 runs (108 to 113 atoms): 159 to 282 s each on 16 vCPUs (AMD EPYC).", "optB88-vdW single point on a slab in our DFT code, with a search for lower electronic states, 2 runs (108 to 113 atoms): 43 to 90 s each on 16 vCPUs (AMD EPYC).", "RPBE single point on a slab in our DFT code, with a search for lower electronic states, 2 runs (108 to 113 atoms): 38 to 57 s each on 16 vCPUs (AMD EPYC).", "searches for saddles and their ends with a learned potential, and not DFT (113 atoms): 21 s on one shared H100.", "rev-vdW-DF2 force constants of an adsorbate by finite differences in our DFT code (113 atoms): 641 s on 16 vCPUs (AMD EPYC)."]}